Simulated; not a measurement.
{"material": "amorphous Ti₀.₈Sc₀.₂O₁.₉ on 4H-SiC", "family": "amorphous insulators on GaN and silicon carbide", "design": {"channel": "4H-SiC", "host": "Ti", "guest": "Sc", "share": 0.2, "nitrogen": 0}, "what": "one cell of amorphous Ti₀.₈Sc₀.₂O₁.₉", "formula": "Sc8Ti32O76", "method": "Quenched from the melt with the learned potential PET-MAD, which also gave the vibrations, and relaxed with its cell in r²SCAN (our DFT code). The gap with vibrations is from one snapshot, so its difference from the gap at rest is noisy. A gap is at Γ. It passes over one filled level for every 20 anions, and up to as many empty ones that are spread over fewer than ten atoms. The number of empty levels that are passed over is 0 in r²SCAN, 0 in HSE06, and in dielectric-dependent PBE0 0 at rest and 4 in the snapshot. So those four gaps may not all end on the same level. With no empty level passed over in each, and the same filled ones, the gaps would be 3.36, 4.55, 4.99 and 4.75 eV. Our DFT code is version 0.2.0, and VASP is version 6.6.1, in our patched build r10. PET-MAD gives forces in two ways, as the gradient of its energy and by a quicker direct prediction, which needn't agree with it. This cell was quenched with the gradient, and the glasses in the method's own check against measurements with the direct forces. The optical permittivity is from r²SCAN in VASP.", "check_against_measurements": {"summary": "Barriers for holes were compared with 18 photoemission values from three groups, mostly of simple oxides on GaN. A change of insulator within one group's values was 0.63 eV off, against 1.03 eV for predicting no change, but among the metal oxides alone it was hardly better than predicting no change. Barriers for electrons failed the same check (1.6 eV off, no better than no change), and oxynitrides, the interface's own dipole and the other properties are unchecked.", "properties": {"barrier for holes": {"bar": "missed, with an error in a change of 0.63 eV, where 0.5 was allowed and predicting no change gives 1.03", "least_change_taken_as_resolved": "0.65 eV"}}, "failed": {"barrier for electrons": "an error in a change of 1.63 eV, against a bar of 0.50 and 1.60 for predicting no change"}}, "known_limit": "Against 12 measured cases on GaN and SiC, ten of this method's conduction edges were within about 0.8 eV, as often high as low. MgO's was about 3 eV too low, and that of an oxide of Al and Ti 1.5 eV too high. So a change in the barrier for electrons between insulators was no better than predicting none.", "caveats": ["By our own rule, a cell is partly crystallised if its cations' strongest Bragg peak is over half a perfect crystal's. Glassy ones have 0.15 to 0.4 of it, and some lie between.", "The hybrid's gaps of these glasses can miss those of real films by about 2 eV either way. Silica's is 9.9 eV against a measured 8.9 (Afanas'ev and Stesmans, 2000), and MgO's barriers on GaN are 2.3 eV for holes and 0.1 for electrons, against a measured 1.2 and 2.8 (Supardan and colleagues, 2019)."], "quench_ps": 14.1, "partly_crystallised": false, "density_g_cm3": 3.412, "optical_permittivity_zz": 4.633, "gap_ev": {"r2scan": 3.357, "hse06": 4.553, "dielectric_dependent_pbe0": 4.992, "dielectric_dependent_pbe0_with_vibrations": 4.964}, "cations": {"Sc": {"anions_around": 5.625, "median_bond_angstrom": 2.099}, "Ti": {"anions_around": 5.312, "median_bond_angstrom": 1.902}}, "largest_force_left_ev_angstrom": 0.047, "structure_from_learned_potential": {"lattice_angstrom": [[11.491, 0.0, 0.0], [0.0, 11.491, 0.0], [0.0, 0.0, 11.491]], "sites_fractional": [["O", 0.601, 0.8816, 0.7958], ["Sc", 0.756, 0.1837, 0.7579], ["O", 0.8284, 0.091, 0.1692], ["O", 0.8764, 0.5228, 0.7187], ["Ti", 0.3311, 0.9151, 0.5155], ["O", 0.2112, 0.0196, 0.2724], ["Ti", 0.7208, 0.7249, 0.2422], ["O", 0.2983, 0.7959, 0.6244], ["Ti", 0.7327, 0.5963, 0.7066], ["O", 0.0256, 0.3709, 0.6962], ["O", 0.4802, 0.2064, 0.5287], ["Ti", 0.944, 0.8099, 0.7927], ["O", 0.3496, 0.4102, 0.4485], ["Ti", 0.7517, 0.6439, 0.9636], ["O", 0.268, 0.5598, 0.7377], ["O", 0.6104, 0.2544, 0.2323], ["Ti", 0.7335, 0.0124, 0.2545], ["Ti", 0.2795, 0.4601, 0.5903], ["O", 0.4348, 0.3889, 0.1406], ["Ti", 0.1347, 0.414, 0.1262], ["O", 0.3489, 0.6458, 0.9241], ["O", 0.41, 0.8725, 0.1504], ["O", 0.8805, 0.5347, 0.9665], ["O", 0.8983, 0.4481, 0.4823], ["O", 0.5676, 0.7355, 0.2583], ["Ti", 0.1254, 0.8653, 0.2833], ["O", 0.9487, 0.6795, 0.5628], ["O", 0.399, 0.2123, 0.3336], ["Ti", 0.2627, 0.6724, 0.0632], ["O", 0.0201, 0.7692, 0.3753], ["O", 0.2938, 0.0753, 0.5192], ["Ti", 0.5202, 0.102, 0.6441], ["O", 0.794, 0.6385, 0.1305], ["O", 0.9941, 0.4467, 0.1846], ["O", 0.0509, 0.1075, 0.5735], ["O", 0.6495, 0.5678, 0.8477], ["O", 0.034, 0.0959, 0.0154], ["Ti", 0.016, 0.2115, 0.6996], ["Ti", 0.2719, 0.1621, 0.2363], ["O", 0.9176, 0.2108, 0.8355], ["O", 0.4615, 0.4197, 0.8975], ["Ti", 0.8765, 0.7618, 0.4442], ["Ti", 0.1499, 0.197, 0.9507], ["O", 0.8536, 0.3231, 0.0373], ["Sc", 0.7367, 0.4702, 0.4198], ["Sc", 0.8723, 0.0737, 0.4975], ["Ti", 0.6259, 0.4018, 0.9154], ["O", 0.878, 0.925, 0.7179], ["O", 0.0858, 0.7639, 0.7253], ["O", 0.5918, 0.2554, 0.709], ["O", 0.4771, 0.6778, 0.7321], ["Sc", 0.7234, 0.8888, 0.6547], ["O", 0.7576, 0.4307, 0.2488], ["O", 0.322, 0.2117, 0.9263], ["Ti", 0.4079, 0.7514, 0.2704], ["Sc", 0.8696, 0.1504, 0.0129], ["O", 0.8216, 0.7092, 0.8248], ["O", 0.6622, 0.4829, 0.0502], ["O", 0.2271, 0.0186, 0.9738], ["O", 0.773, 0.6507, 0.3778], ["Sc", 0.2401, 0.7413, 0.8086], ["Ti", 0.4639, 0.8324, 0.7243], ["O", 0.5458, 0.4885, 0.3117], ["Ti", 0.3617, 0.042, 0.8945], ["Ti", 0.0899, 0.9314, 0.0147], ["O", 0.2236, 0.7653, 0.2188], ["O", 0.7465, 0.058, 0.9078], ["O", 0.134, 0.1632, 0.7973], ["O", 0.6942, 0.789, 0.9925], ["O", 0.4976, 0.0079, 0.9695], ["O", 0.1409, 0.5516, 0.5496], ["O", 0.3543, 0.8823, 0.8273], ["O", 0.1789, 0.7893, 0.9727], ["Ti", 0.5626, 0.3606, 0.5962], ["Ti", 0.4306, 0.2832, 0.0233], ["O", 0.4382, 0.4486, 0.6575], ["O", 0.196, 0.2503, 0.1277], ["O", 0.1687, 0.8961, 0.4629], ["O", 0.6471, 0.9667, 0.1142], ["O", 0.6747, 0.0593, 0.649], ["Ti", 0.3704, 0.5024, 0.2972], ["O", 0.0848, 0.3438, 0.9628], ["Ti", 0.4896, 0.0013, 0.1479], ["Sc", 0.924, 0.3949, 0.8651], ["O", 0.8613, 0.1973, 0.6231], ["Ti", 0.8524, 0.4595, 0.1181], ["O", 0.6674, 0.4851, 0.6008], ["Ti", 0.5976, 0.4086, 0.1906], ["O", 0.97, 0.8832, 0.9265], ["O", 0.3562, 0.6338, 0.379], ["O", 0.7477, 0.3538, 0.8299], ["O", 0.391, 0.8647, 0.386], ["Ti", 0.1268, 0.0658, 0.4407], ["O", 0.0395, 0.8943, 0.1572], ["O", 0.5566, 0.0371, 0.2945], ["Ti", 0.6506, 0.9394, 0.9489], ["O", 0.381, 0.6198, 0.164], ["O", 0.9923, 0.0336, 0.3727], ["O", 0.8248, 0.8998, 0.5045], ["O", 0.7312, 0.1093, 0.3921], ["Ti", 0.314, 0.2399, 0.4752], ["O", 0.793, 0.86, 0.2813], ["O", 0.4862, 0.9363, 0.596], ["Sc", 0.1224, 0.7327, 0.5468], ["O", 0.2409, 0.3132, 0.6076], ["O", 0.184, 0.2147, 0.3801], ["Ti", 0.4109, 0.5482, 0.8041], ["O", 0.4142, 0.0959, 0.7538], ["O", 0.7098, 0.7194, 0.6168], ["O", 0.1703, 0.552, 0.0502], ["Ti", 0.9811, 0.5018, 0.5953], ["O", 0.3994, 0.1387, 0.1269], ["O", 0.2291, 0.4476, 0.2488], ["Ti", 0.5771, 0.1893, 0.3657], ["O", 0.5824, 0.2638, 0.9941], ["O", 0.6402, 0.3232, 0.4544]]}, "structure_after_r2scan": {"lattice_angstrom": [[11.551, 0.11, 0.308], [0.11, 11.123, 0.038], [0.308, 0.038, 11.778]], "sites_fractional": [["O", 0.5934, 0.8958, 0.7851], ["Sc", 0.7661, 0.1783, 0.7476], ["O", 0.8204, 0.093, 0.1618], ["O", 0.8911, 0.5269, 0.7189], ["Ti", 0.3398, 0.909, 0.5063], ["O", 0.211, 0.0292, 0.2814], ["Ti", 0.7232, 0.7098, 0.2509], ["O", 0.3033, 0.795, 0.6235], ["Ti", 0.7421, 0.5849, 0.706], ["O", 0.0355, 0.3623, 0.697], ["O", 0.487, 0.2063, 0.5237], ["Ti", 0.9494, 0.8053, 0.8062], ["O", 0.3347, 0.416, 0.4633], ["Ti", 0.7343, 0.6499, 0.9593], ["O", 0.2829, 0.5551, 0.7581], ["O", 0.609, 0.2685, 0.2252], ["Ti", 0.7151, 0.0155, 0.2401], ["Ti", 0.292, 0.4531, 0.6165], ["O", 0.4364, 0.389, 0.1184], ["Ti", 0.1229, 0.4141, 0.1322], ["O", 0.3646, 0.6467, 0.9325], ["O", 0.4152, 0.8618, 0.1462], ["O", 0.8717, 0.5412, 0.9555], ["O", 0.923, 0.4407, 0.4821], ["O", 0.569, 0.7109, 0.2599], ["Ti", 0.122, 0.8683, 0.2855], ["O", 0.9747, 0.6762, 0.5599], ["O", 0.3945, 0.2274, 0.3358], ["Ti", 0.2687, 0.6714, 0.0701], ["O", 0.0027, 0.7775, 0.3546], ["O", 0.3033, 0.0693, 0.5094], ["Ti", 0.5359, 0.0975, 0.6347], ["O", 0.789, 0.6565, 0.1149], ["O", 0.9746, 0.454, 0.1757], ["O", 0.0894, 0.0897, 0.6002], ["O", 0.644, 0.568, 0.841], ["O", 0.0216, 0.098, 0.0116], ["Ti", 0.0295, 0.1966, 0.7068], ["Ti", 0.26, 0.1786, 0.2477], ["O", 0.9173, 0.2035, 0.8335], ["O", 0.4768, 0.4106, 0.8883], ["Ti", 0.885, 0.7507, 0.4549], ["Ti", 0.1436, 0.1996, 0.96], ["O", 0.8357, 0.3273, 0.0281], ["Sc", 0.7674, 0.4617, 0.4182], ["Sc", 0.8394, 0.073, 0.4933], ["Ti", 0.6365, 0.3969, 0.9163], ["O", 0.8996, 0.9227, 0.7219], ["O", 0.0936, 0.7509, 0.7417], ["O", 0.6076, 0.2489, 0.6913], ["O", 0.4818, 0.6863, 0.7286], ["Sc", 0.7453, 0.8732, 0.6737], ["O", 0.737, 0.465, 0.2433], ["O", 0.3187, 0.2176, 0.9293], ["Ti", 0.4113, 0.7476, 0.2656], ["Sc", 0.8547, 0.1467, 0.0036], ["O", 0.808, 0.7231, 0.8178], ["O", 0.6552, 0.496, 0.0441], ["O", 0.2229, 0.0195, 0.9824], ["O", 0.7841, 0.6443, 0.3842], ["Sc", 0.2432, 0.7353, 0.8241], ["Ti", 0.4593, 0.8436, 0.7178], ["O", 0.5033, 0.4787, 0.3129], ["Ti", 0.3489, 0.0511, 0.8854], ["Ti", 0.0846, 0.933, 0.0201], ["O", 0.2202, 0.7689, 0.2137], ["O", 0.7404, 0.0547, 0.8934], ["O", 0.1414, 0.1586, 0.8107], ["O", 0.6589, 0.7911, 0.9789], ["O", 0.4776, 0.0197, 0.9665], ["O", 0.1572, 0.5453, 0.5742], ["O", 0.3428, 0.8866, 0.8226], ["O", 0.1796, 0.7844, 0.9813], ["Ti", 0.5758, 0.3623, 0.5871], ["Ti", 0.4392, 0.2737, 0.0176], ["O", 0.4542, 0.4543, 0.6535], ["O", 0.1754, 0.2458, 0.1328], ["O", 0.1726, 0.8841, 0.4603], ["O", 0.6343, 0.9833, 0.0988], ["O", 0.6942, 0.0483, 0.634], ["Ti", 0.3403, 0.5049, 0.3174], ["O", 0.0754, 0.3491, 0.9671], ["Ti", 0.4781, 0.0061, 0.1443], ["Sc", 0.9261, 0.3945, 0.8608], ["O", 0.8815, 0.1853, 0.619], ["Ti", 0.8386, 0.47, 0.1064], ["O", 0.6912, 0.4756, 0.5938], ["Ti", 0.58, 0.4253, 0.1908], ["O", 0.9653, 0.8754, 0.9397], ["O", 0.3239, 0.6466, 0.383], ["O", 0.7534, 0.3561, 0.8157], ["O", 0.4053, 0.8659, 0.3761], ["Ti", 0.1277, 0.0624, 0.4548], ["O", 0.0413, 0.9134, 0.1644], ["O", 0.5425, 0.047, 0.2818], ["Ti", 0.6303, 0.9482, 0.9375], ["O", 0.375, 0.6118, 0.174], ["O", 0.9894, 0.0491, 0.3995], ["O", 0.8279, 0.8924, 0.5105], ["O", 0.7113, 0.1057, 0.3822], ["Ti", 0.3148, 0.2392, 0.4831], ["O", 0.7659, 0.8619, 0.2723], ["O", 0.4877, 0.936, 0.5834], ["Sc", 0.1454, 0.7312, 0.5702], ["O", 0.2643, 0.2988, 0.6303], ["O", 0.1818, 0.2215, 0.4002], ["Ti", 0.4295, 0.5516, 0.8118], ["O", 0.4305, 0.0938, 0.7483], ["O", 0.7305, 0.7077, 0.6119], ["O", 0.1793, 0.5466, 0.0556], ["Ti", 0.9976, 0.4955, 0.5962], ["O", 0.3878, 0.148, 0.1338], ["O", 0.2116, 0.4355, 0.2559], ["Ti", 0.5659, 0.1995, 0.3575], ["O", 0.5939, 0.2519, 0.985], ["O", 0.6454, 0.3313, 0.4403]]}, "run_times": ["r²SCAN and HSE06 on the channel's crystal in our DFT code (8 atoms): 8 s on 16 vCPUs (Intel Xeon).", "melt and quench of the insulator on the channel with PET-MAD, 10 runs (267 atoms): 1,107 to 2,271 s each on 16 vCPUs (AMD EPYC, Intel Xeon).", "r²SCAN relaxation of the stack in our DFT code, 10 runs (363 atoms): 186 to 449 s each on 16 vCPUs (Intel Xeon).", "melt, quench and vibrations of the glass with PET-MAD, on its energy's gradient, 6 runs (116 atoms): 4,211 to 4,891 s each on 4 vCPUs (AMD EPYC).", "r²SCAN relaxation of the glass in our DFT code, 6 runs (116 atoms): 177 to 601 s each on 16 vCPUs (AMD EPYC, Intel Xeon).", "levels of the glass in our DFT code, once with HSE06 and twice with dielectric-dependent PBE0, 6 runs (116 atoms): 321 to 1,067 s each on 16 vCPUs (AMD EPYC, Intel Xeon)."]}